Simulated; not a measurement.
{"material": "amorphous Tm₀.₈Al₀.₂O₁.₀₉N₀.₂₇ on GaN", "family": "amorphous insulators on GaN and silicon carbide", "design": {"channel": "GaN", "host": "Tm", "guest": "Al", "share": 0.2, "nitrogen": 0.2}, "what": "one periodic stack of amorphous Tm₀.₈Al₀.₂O₁.₀₉N₀.₂₇ and GaN(0001), with two interfaces", "formula": "Al9Ga120Tm37H18N134O57", "method": "Quenched from the melt with the learned potential PET-MAD, and partly relaxed in r²SCAN (our DFT code) with the channel's inner planes held. The barriers use this stack's line-up, HSE06 edges for the channel, and dielectric-dependent PBE0 edges for the vibrating glass. The channel is two mirrored halves, whose backs are capped with hydrogen and face each other across a gap.", "check_against_measurements": {"summary": "Barriers for holes were compared with 18 photoemission values from three groups, mostly of simple oxides on GaN. A change of insulator within one group's values was 0.63 eV off, against 1.03 eV for predicting no change, but among the metal oxides alone it was hardly better than predicting no change. Barriers for electrons failed the same check (1.6 eV off, no better than no change), and oxynitrides, the interface's own dipole and the other properties are unchecked.", "properties": {"barrier for holes": {"bar": "missed, with an error in a change of 0.63 eV, where 0.5 was allowed and predicting no change gives 1.03", "least_change_taken_as_resolved": "0.65 eV"}}, "failed": {"barrier for electrons": "an error in a change of 1.63 eV, against a bar of 0.50 and 1.60 for predicting no change"}}, "known_limit": "Against 12 measured cases on GaN and SiC, ten of this method's conduction edges were within about 0.8 eV, as often high as low. MgO's was about 3 eV too low, and that of an oxide of Al and Ti 1.5 eV too high. So a change in the barrier for electrons between insulators was no better than predicting none. Where our DFT code holds a lanthanide's 4f shell in the core, it uses pslibrary's PAW files with an added f projector. That projector was set by agreement with VASP, so a repeat in VASP isn't wholly independent.", "caveats": ["The learned potential treated Tm as Lu. DFT has Tm with its 4f shell in the core, so the edges leave out any 4f levels.", "By our own rule, a cell is partly crystallised if its cations' strongest Bragg peak is over half a perfect crystal's. Glassy ones have 0.15 to 0.4 of it, and some lie between.", "The hybrid's gaps of these glasses can miss those of real films by about 2 eV either way. Silica's is 9.9 eV against a measured 8.9 (Afanas'ev and Stesmans, 2000), and MgO's barriers on GaN are 2.3 eV for holes and 0.1 for electrons, against a measured 1.2 and 2.8 (Supardan and colleagues, 2019)."], "quench_ps": 13.8, "partly_crystallised": false, "strongest_bragg_peak_of_the_cations": 0.298, "barriers_ev": {"electrons": 1.758, "holes": -0.63}, "r2scan_gap_at_one_k_point_ev": 0.636, "largest_force_left_ev_angstrom": 0.041, "structure_from_learned_potential": {"lattice_angstrom": [[9.567, 5.524, 0.0], [-9.567, 5.524, 0.0], [0.0, 0.0, 45.219]], "sites_fractional": [["Ga", 0.9965, 0.4963, 0.618], ["Ga", 0.1679, 0.836, 0.6178], ["Ga", 0.0023, 0.9988, 0.619], ["Ga", 0.1657, 0.3318, 0.621], ["Ga", 0.33, 0.6641, 0.622], ["Ga", 0.3375, 0.1685, 0.6209], ["Ga", 0.4967, 0.4977, 0.6187], ["Ga", 0.6621, 0.8285, 0.619], ["Ga", 0.4968, 0.9975, 0.6206], ["Ga", 0.6664, 0.3312, 0.6185], ["Ga", 0.8274, 0.6652, 0.6237], ["Ga", 0.8323, 0.1664, 0.6211], ["N", 0.1648, 0.6658, 0.6061], ["N", 0.3343, 0.001, 0.6056], ["N", 0.1686, 0.1652, 0.6062], ["N", 0.3301, 0.5003, 0.6057], ["N", 0.4966, 0.8312, 0.6068], ["N", 0.5007, 0.3322, 0.605], ["N", 0.6662, 0.666, 0.6056], ["N", 0.8322, 0.9985, 0.6076], ["N", 0.665, 0.1625, 0.6067], ["N", 0.8313, 0.5016, 0.6066], ["N", 0.9962, 0.8288, 0.6067], ["N", 0.9967, 0.3298, 0.606], ["Ga", 0.1672, 0.6665, 0.5627], ["Ga", 0.334, 0.0009, 0.5625], ["Ga", 0.1676, 0.167, 0.563], ["Ga", 0.3328, 0.5002, 0.5629], ["Ga", 0.499, 0.8327, 0.5631], ["Ga", 0.4997, 0.333, 0.5624], ["Ga", 0.6671, 0.6663, 0.5628], ["Ga", 0.8332, 0.0001, 0.5632], ["Ga", 0.6665, 0.1659, 0.563], ["Ga", 0.8329, 0.5011, 0.563], ["Ga", 0.9986, 0.8319, 0.563], ["Ga", 0.9999, 0.3325, 0.5628], ["N", 0.0, 0.5, 0.5489], ["N", 0.1667, 0.8333, 0.5489], ["N", 0.0, 0.0, 0.5489], ["N", 0.1667, 0.3333, 0.5489], ["N", 0.3333, 0.6667, 0.5489], ["N", 0.3333, 0.1667, 0.5489], ["N", 0.5, 0.5, 0.5489], ["N", 0.6667, 0.8333, 0.5489], ["N", 0.5, 0.0, 0.5489], ["N", 0.6667, 0.3333, 0.5489], ["N", 0.8333, 0.6667, 0.5489], ["N", 0.8333, 0.1667, 0.5489], ["Ga", 0.0, 0.5, 0.5056], ["Ga", 0.1667, 0.8333, 0.5056], ["Ga", 0.0, 0.0, 0.5056], ["Ga", 0.1667, 0.3333, 0.5056], ["Ga", 0.3333, 0.6667, 0.5056], ["Ga", 0.3333, 0.1667, 0.5056], ["Ga", 0.5, 0.5, 0.5056], ["Ga", 0.6667, 0.8333, 0.5056], ["Ga", 0.5, 0.0, 0.5056], ["Ga", 0.6667, 0.3333, 0.5056], ["Ga", 0.8333, 0.6667, 0.5056], ["Ga", 0.8333, 0.1667, 0.5056], ["N", 0.1667, 0.6667, 0.4915], ["N", 0.3333, 1.0, 0.4915], ["N", 0.1667, 0.1667, 0.4915], ["N", 0.3333, 0.5, 0.4915], ["N", 0.5, 0.8333, 0.4915], ["N", 0.5, 0.3333, 0.4915], ["N", 0.6667, 0.6667, 0.4915], ["N", 0.8333, 1.0, 0.4915], ["N", 0.6667, 0.1667, 0.4915], ["N", 0.8333, 0.5, 0.4915], ["N", 0.0, 0.8333, 0.4915], ["N", 1.0, 0.3333, 0.4915], ["Ga", 0.1667, 0.6667, 0.4482], ["Ga", 0.3333, 1.0, 0.4482], ["Ga", 0.1667, 0.1667, 0.4482], ["Ga", 0.3333, 0.5, 0.4482], ["Ga", 0.5, 0.8333, 0.4482], ["Ga", 0.5, 0.3333, 0.4482], ["Ga", 0.6667, 0.6667, 0.4482], ["Ga", 0.8333, 1.0, 0.4482], ["Ga", 0.6667, 0.1667, 0.4482], ["Ga", 0.8333, 0.5, 0.4482], ["Ga", 0.0, 0.8333, 0.4482], ["Ga", 1.0, 0.3333, 0.4482], ["N", 0.0, 0.5, 0.434], ["N", 0.1667, 0.8333, 0.434], ["N", 0.0, 0.0, 0.434], ["N", 0.1667, 0.3333, 0.434], ["N", 0.3333, 0.6667, 0.434], ["N", 0.3333, 0.1667, 0.434], ["N", 0.5, 0.5, 0.434], ["N", 0.6667, 0.8333, 0.434], ["N", 0.5, 0.0, 0.434], ["N", 0.6667, 0.3333, 0.434], ["N", 0.8333, 0.6667, 0.434], ["N", 0.8333, 0.1667, 0.434], ["Ga", 0.0, 0.5, 0.3907], ["Ga", 0.1667, 0.8333, 0.3907], ["Ga", 0.0, 0.0, 0.3907], ["Ga", 0.1667, 0.3333, 0.3907], ["Ga", 0.3333, 0.6667, 0.3907], ["Ga", 0.3333, 0.1667, 0.3907], ["Ga", 0.5, 0.5, 0.3907], ["Ga", 0.6667, 0.8333, 0.3907], ["Ga", 0.5, 0.0, 0.3907], ["Ga", 0.6667, 0.3333, 0.3907], ["Ga", 0.8333, 0.6667, 0.3907], ["Ga", 0.8333, 0.1667, 0.3907], ["N", 0.1667, 0.6667, 0.3766], ["N", 0.3333, 1.0, 0.3766], ["N", 0.1667, 0.1667, 0.3766], ["N", 0.3333, 0.5, 0.3766], ["N", 0.5, 0.8333, 0.3766], ["N", 0.5, 0.3333, 0.3766], ["N", 0.6667, 0.6667, 0.3766], ["N", 0.8333, 1.0, 0.3766], ["N", 0.6667, 0.1667, 0.3766], ["N", 0.8333, 0.5, 0.3766], ["N", 0.0, 0.8333, 0.3766], ["N", 1.0, 0.3333, 0.3766], ["H", 0.3333, 1.0, 0.354], ["H", 0.1667, 0.1667, 0.354], ["H", 0.3333, 0.5, 0.354], ["H", 0.5, 0.8333, 0.354], ["H", 0.6667, 0.6667, 0.354], ["H", 0.6667, 0.1667, 0.354], ["H", 0.8333, 0.5, 0.354], ["H", 0.0, 0.8333, 0.354], ["H", 1.0, 0.3333, 0.354], ["Ga", 0.0075, 0.5057, 0.9994], ["Ga", 0.1733, 0.8386, 0.0022], ["Ga", 0.002, 0.0025, 0.9994], ["Ga", 0.1684, 0.3398, 0.9995], ["Ga", 0.3355, 0.6715, 0.0009], ["Ga", 0.3417, 0.1764, 0.0092], ["Ga", 0.5037, 0.5126, 0.9965], ["Ga", 0.6789, 0.8402, 0.9991], ["Ga", 0.5076, 0.0057, 0.0093], ["Ga", 0.6696, 0.3392, 0.9967], ["Ga", 0.8438, 0.6724, 0.9977], ["Ga", 0.8385, 0.1754, 0.9973], ["N", 0.173, 0.6736, 0.0156], ["N", 0.3407, 0.0077, 0.0166], ["N", 0.1698, 0.1702, 0.0136], ["N", 0.3376, 0.5049, 0.0138], ["N", 0.5081, 0.8375, 0.014], ["N", 0.506, 0.3465, 0.0136], ["N", 0.6734, 0.6706, 0.0126], ["N", 0.8393, 0.0075, 0.0135], ["N", 0.6719, 0.1747, 0.0149], ["N", 0.8365, 0.5033, 0.0131], ["N", 0.006, 0.84, 0.0146], ["N", 0.0027, 0.337, 0.0147], ["Ga", 0.1667, 0.6662, 0.058], ["Ga", 0.3323, 0.999, 0.0603], ["Ga", 0.1642, 0.1669, 0.0582], ["Ga", 0.3342, 0.4999, 0.057], ["Ga", 0.501, 0.8312, 0.0584], ["Ga", 0.5045, 0.3385, 0.0579], ["Ga", 0.668, 0.6667, 0.0564], ["Ga", 0.8339, 0.0014, 0.0569], ["Ga", 0.6707, 0.1707, 0.0582], ["Ga", 0.8344, 0.5011, 0.0564], ["Ga", 0.9994, 0.8335, 0.0574], ["Ga", 0.0, 0.3339, 0.0572], ["N", 0.0, 0.5, 0.0716], ["N", 0.1667, 0.8333, 0.0716], ["N", 0.0, 0.0, 0.0716], ["N", 0.1667, 0.3333, 0.0716], ["N", 0.3333, 0.6667, 0.0716], ["N", 0.3333, 0.1667, 0.0716], ["N", 0.5, 0.5, 0.0716], ["N", 0.6667, 0.8333, 0.0716], ["N", 0.5, 0.0, 0.0716], ["N", 0.6667, 0.3333, 0.0716], ["N", 0.8333, 0.6667, 0.0716], ["N", 0.8333, 0.1667, 0.0716], ["Ga", 0.0, 0.5, 0.1149], ["Ga", 0.1667, 0.8333, 0.1149], ["Ga", 0.0, 0.0, 0.1149], ["Ga", 0.1667, 0.3333, 0.1149], ["Ga", 0.3333, 0.6667, 0.1149], ["Ga", 0.3333, 0.1667, 0.1149], ["Ga", 0.5, 0.5, 0.1149], ["Ga", 0.6667, 0.8333, 0.1149], ["Ga", 0.5, 0.0, 0.1149], ["Ga", 0.6667, 0.3333, 0.1149], ["Ga", 0.8333, 0.6667, 0.1149], ["Ga", 0.8333, 0.1667, 0.1149], ["N", 0.1667, 0.6667, 0.129], ["N", 0.3333, 1.0, 0.129], ["N", 0.1667, 0.1667, 0.129], ["N", 0.3333, 0.5, 0.129], ["N", 0.5, 0.8333, 0.129], ["N", 0.5, 0.3333, 0.129], ["N", 0.6667, 0.6667, 0.129], ["N", 0.8333, 1.0, 0.129], ["N", 0.6667, 0.1667, 0.129], ["N", 0.8333, 0.5, 0.129], ["N", 0.0, 0.8333, 0.129], ["N", 1.0, 0.3333, 0.129], ["Ga", 0.1667, 0.6667, 0.1723], ["Ga", 0.3333, 1.0, 0.1723], ["Ga", 0.1667, 0.1667, 0.1723], ["Ga", 0.3333, 0.5, 0.1723], ["Ga", 0.5, 0.8333, 0.1723], ["Ga", 0.5, 0.3333, 0.1723], ["Ga", 0.6667, 0.6667, 0.1723], ["Ga", 0.8333, 1.0, 0.1723], ["Ga", 0.6667, 0.1667, 0.1723], ["Ga", 0.8333, 0.5, 0.1723], ["Ga", 0.0, 0.8333, 0.1723], ["Ga", 1.0, 0.3333, 0.1723], ["N", 0.0, 0.5, 0.1865], ["N", 0.1667, 0.8333, 0.1865], ["N", 0.0, 0.0, 0.1865], ["N", 0.1667, 0.3333, 0.1865], ["N", 0.3333, 0.6667, 0.1865], ["N", 0.3333, 0.1667, 0.1865], ["N", 0.5, 0.5, 0.1865], ["N", 0.6667, 0.8333, 0.1865], ["N", 0.5, 0.0, 0.1865], ["N", 0.6667, 0.3333, 0.1865], ["N", 0.8333, 0.6667, 0.1865], ["N", 0.8333, 0.1667, 0.1865], ["Ga", 0.0, 0.5, 0.2297], ["Ga", 0.1667, 0.8333, 0.2297], ["Ga", 0.0, 0.0, 0.2297], ["Ga", 0.1667, 0.3333, 0.2297], ["Ga", 0.3333, 0.6667, 0.2297], ["Ga", 0.3333, 0.1667, 0.2297], ["Ga", 0.5, 0.5, 0.2297], ["Ga", 0.6667, 0.8333, 0.2297], ["Ga", 0.5, 0.0, 0.2297], ["Ga", 0.6667, 0.3333, 0.2297], ["Ga", 0.8333, 0.6667, 0.2297], ["Ga", 0.8333, 0.1667, 0.2297], ["N", 0.1667, 0.6667, 0.2439], ["N", 0.3333, 1.0, 0.2439], ["N", 0.1667, 0.1667, 0.2439], ["N", 0.3333, 0.5, 0.2439], ["N", 0.5, 0.8333, 0.2439], ["N", 0.5, 0.3333, 0.2439], ["N", 0.6667, 0.6667, 0.2439], ["N", 0.8333, 1.0, 0.2439], ["N", 0.6667, 0.1667, 0.2439], ["N", 0.8333, 0.5, 0.2439], ["N", 0.0, 0.8333, 0.2439], ["N", 1.0, 0.3333, 0.2439], ["H", 0.3333, 1.0, 0.2665], ["H", 0.1667, 0.1667, 0.2665], ["H", 0.3333, 0.5, 0.2665], ["H", 0.5, 0.8333, 0.2665], ["H", 0.6667, 0.6667, 0.2665], ["H", 0.6667, 0.1667, 0.2665], ["H", 0.8333, 0.5, 0.2665], ["H", 0.0, 0.8333, 0.2665], ["H", 1.0, 0.3333, 0.2665], ["Tm", 0.146, 0.8881, 0.8118], ["O", 0.5189, 0.8174, 0.7836], ["O", 0.162, 0.3345, 0.9593], ["N", 0.3639, 0.1739, 0.6629], ["Al", 0.3401, 0.0118, 0.6809], ["Tm", 0.8385, 0.0519, 0.751], ["O", 0.0856, 0.5243, 0.7705], ["O", 0.7128, 0.2133, 0.8978], ["Tm", 0.1822, 0.3198, 0.7543], ["N", 0.5017, 0.4917, 0.6599], ["N", 0.6377, 0.314, 0.9564], ["O", 0.6113, 0.4229, 0.7068], ["O", 0.3692, 0.9872, 0.7963], ["O", 0.7066, 0.1294, 0.7657], ["Al", 0.4523, 0.0101, 0.8319], ["O", 0.627, 0.1323, 0.8397], ["O", 0.8232, 0.1602, 0.6633], ["O", 0.0481, 0.6653, 0.7041], ["N", 0.3098, 0.6665, 0.6646], ["Tm", 0.6099, 0.1056, 0.9371], ["O", 0.256, 0.225, 0.9135], ["O", 0.023, 0.9549, 0.842], ["O", 0.995, 0.1523, 0.7134], ["O", 0.2331, 0.6903, 0.9023], ["Tm", 0.2679, 0.6607, 0.855], ["O", 0.1806, 0.1254, 0.7791], ["N", 0.3557, 0.4533, 0.7835], ["Al", 0.1485, 0.6672, 0.6716], ["N", 0.8364, 0.3343, 0.7155], ["Al", 0.07, 0.5343, 0.8091], ["Tm", 0.934, 0.3534, 0.8596], ["O", 0.8031, 0.7072, 0.8192], ["O", 0.3648, 0.7829, 0.7336], ["N", 0.3505, 0.0763, 0.8529], ["Tm", 0.9973, 0.828, 0.6903], ["O", 0.7814, 0.5122, 0.7659], ["Tm", 0.1834, 0.508, 0.9343], ["Tm", 0.985, 0.1799, 0.9314], ["O", 0.0046, 0.9902, 0.6611], ["O", 0.8164, 0.7322, 0.8848], ["O", 0.6504, 0.8134, 0.6617], ["O", 0.532, 0.9123, 0.9127], ["O", 0.693, 0.8344, 0.9577], ["Tm", 0.3303, 0.4974, 0.6838], ["Tm", 0.191, 0.1141, 0.8713], ["Al", 0.6391, 0.6513, 0.6773], ["O", 0.7957, 0.4539, 0.8595], ["N", 0.134, 0.4549, 0.8355], ["Al", 0.7786, 0.5578, 0.8868], ["O", 0.8939, 0.1566, 0.8487], ["O", 0.0843, 0.8257, 0.7657], ["O", 0.8656, 0.8597, 0.7209], ["N", 0.1291, 0.704, 0.8268], ["O", 0.8656, 0.9426, 0.7856], ["O", 0.2147, 0.8801, 0.9632], ["Tm", 0.5826, 0.2685, 0.8658], ["Tm", 0.219, 0.0523, 0.9408], ["Tm", 0.5028, 0.9808, 0.7616], ["Tm", 0.5653, 0.4371, 0.7512], ["Tm", 0.0064, 0.3356, 0.6915], ["N", 0.1598, 0.3253, 0.6619], ["Tm", 0.8543, 0.7668, 0.7653], ["O", 0.4186, 0.5981, 0.8407], ["O", 0.1846, 0.8398, 0.6603], ["Tm", 0.7023, 0.0194, 0.8705], ["O", 0.4806, 0.2348, 0.7668], ["O", 0.1969, 0.4693, 0.7207], ["Tm", 0.1503, 0.696, 0.7451], ["O", 0.6755, 0.9862, 0.7133], ["N", 0.0361, 0.5299, 0.9588], ["Tm", 0.4842, 0.8271, 0.6917], ["Tm", 0.857, 0.3464, 0.7643], ["O", 0.6649, 0.3261, 0.6605], ["Tm", 0.4854, 0.3511, 0.9319], ["Al", 0.285, 0.4369, 0.8243], ["Tm", 0.4395, 0.6459, 0.7539], ["O", 0.4373, 0.8753, 0.8549], ["O", 0.4987, 0.5267, 0.9547], ["Tm", 0.3708, 0.232, 0.8087], ["O", 0.6022, 0.4405, 0.8956], ["N", 0.2256, 0.2568, 0.8366], ["Tm", 0.0105, 0.1302, 0.8147], ["O", 0.3527, 0.6816, 0.9603], ["O", 0.0164, 0.0169, 0.9574], ["Tm", 0.8306, 0.9863, 0.6841], ["O", 0.6299, 0.6504, 0.767], ["O", 0.0151, 0.361, 0.9061], ["N", 0.8116, 0.6701, 0.6663], ["O", 0.5631, 0.375, 0.8269], ["Tm", 0.7678, 0.5023, 0.815], ["O", 0.9832, 0.2338, 0.7749], ["O", 0.4215, 0.1052, 0.9213], ["Tm", 0.6605, 0.1633, 0.6945], ["Tm", 0.178, 0.1663, 0.6849], ["Tm", 0.8492, 0.3822, 0.9343], ["Tm", 0.2921, 0.0944, 0.7452], ["Tm", 0.5154, 0.7292, 0.9334], ["O", 0.9042, 0.5624, 0.9094], ["Tm", 0.3441, 0.921, 0.8932], ["O", 0.134, 0.9134, 0.9064], ["O", 0.1952, 0.9893, 0.7051], ["O", 0.5271, 0.6564, 0.7082], ["Tm", 0.5943, 0.7194, 0.8134], ["Tm", 0.859, 0.8475, 0.9287], ["O", 0.8594, 0.0071, 0.9033], ["Al", 0.5167, 0.3445, 0.6733], ["O", 0.4493, 0.0524, 0.7157], ["O", 0.9999, 0.506, 0.66], ["N", 0.8204, 0.1796, 0.9567], ["O", 0.8887, 0.4047, 0.8111], ["Al", 0.8494, 0.8237, 0.8504], ["O", 0.4824, 0.9902, 0.6627], ["O", 0.8899, 0.7114, 0.9582], ["Tm", 0.8228, 0.4924, 0.6903], ["O", 0.7134, 0.8605, 0.847], ["O", 0.3092, 0.2774, 0.7227], ["Tm", 0.0656, 0.7134, 0.9345]]}, "structure_after_r2scan": {"lattice_angstrom": [[9.567, 5.524, 0.0], [-9.567, 5.524, 0.0], [0.0, 0.0, 45.219]], "sites_fractional": [["Ga", 0.9947, 0.495, 0.6181], ["Ga", 0.1663, 0.8346, 0.6179], ["Ga", 0.0026, 0.9977, 0.6196], ["Ga", 0.1644, 0.3301, 0.6212], ["Ga", 0.3279, 0.6643, 0.6218], ["Ga", 0.3366, 0.167, 0.6211], ["Ga", 0.4965, 0.4964, 0.6186], ["Ga", 0.6597, 0.8269, 0.6187], ["Ga", 0.4958, 0.9967, 0.6204], ["Ga", 0.6658, 0.3302, 0.6185], ["Ga", 0.8256, 0.664, 0.624], ["Ga", 0.831, 0.1663, 0.6211], ["N", 0.1626, 0.6647, 0.6058], ["N", 0.3327, 0.9993, 0.6055], ["N", 0.1677, 0.1638, 0.6061], ["N", 0.3296, 0.5, 0.6059], ["N", 0.4952, 0.8307, 0.6063], ["N", 0.5001, 0.3307, 0.6049], ["N", 0.6652, 0.6652, 0.6053], ["N", 0.8318, 0.9978, 0.6078], ["N", 0.664, 0.1618, 0.6063], ["N", 0.8301, 0.5006, 0.6064], ["N", 0.9952, 0.8277, 0.6066], ["N", 0.9957, 0.3292, 0.6058], ["Ga", 0.1668, 0.6664, 0.5628], ["Ga", 0.3338, 0.0008, 0.5628], ["Ga", 0.1675, 0.1668, 0.5633], ["Ga", 0.3327, 0.5003, 0.5633], ["Ga", 0.4987, 0.8327, 0.5632], ["Ga", 0.4996, 0.3328, 0.5626], ["Ga", 0.6671, 0.6662, 0.5629], ["Ga", 0.8334, 0.0001, 0.5636], ["Ga", 0.6663, 0.1658, 0.5631], ["Ga", 0.8328, 0.5011, 0.5633], ["Ga", 0.9984, 0.8318, 0.5633], ["Ga", 0.9998, 0.3325, 0.563], ["N", 0.0, 0.5, 0.5489], ["N", 0.1667, 0.8333, 0.5489], ["N", 0.0, 0.0, 0.5489], ["N", 0.1667, 0.3333, 0.5489], ["N", 0.3333, 0.6667, 0.5489], ["N", 0.3333, 0.1667, 0.5489], ["N", 0.5, 0.5, 0.5489], ["N", 0.6667, 0.8333, 0.5489], ["N", 0.5, 0.0, 0.5489], ["N", 0.6667, 0.3333, 0.5489], ["N", 0.8333, 0.6667, 0.5489], ["N", 0.8333, 0.1667, 0.5489], ["Ga", 0.0, 0.5, 0.5056], ["Ga", 0.1667, 0.8333, 0.5056], ["Ga", 0.0, 0.0, 0.5056], ["Ga", 0.1667, 0.3333, 0.5056], ["Ga", 0.3333, 0.6667, 0.5056], ["Ga", 0.3333, 0.1667, 0.5056], ["Ga", 0.5, 0.5, 0.5056], ["Ga", 0.6667, 0.8333, 0.5056], ["Ga", 0.5, 0.0, 0.5056], ["Ga", 0.6667, 0.3333, 0.5056], ["Ga", 0.8333, 0.6667, 0.5056], ["Ga", 0.8333, 0.1667, 0.5056], ["N", 0.1667, 0.6667, 0.4915], ["N", 0.3333, 1.0, 0.4915], ["N", 0.1667, 0.1667, 0.4915], ["N", 0.3333, 0.5, 0.4915], ["N", 0.5, 0.8333, 0.4915], ["N", 0.5, 0.3333, 0.4915], ["N", 0.6667, 0.6667, 0.4915], ["N", 0.8333, 1.0, 0.4915], ["N", 0.6667, 0.1667, 0.4915], ["N", 0.8333, 0.5, 0.4915], ["N", 0.0, 0.8333, 0.4915], ["N", 1.0, 0.3333, 0.4915], ["Ga", 0.1667, 0.6667, 0.4482], ["Ga", 0.3333, 1.0, 0.4482], ["Ga", 0.1667, 0.1667, 0.4482], ["Ga", 0.3333, 0.5, 0.4482], ["Ga", 0.5, 0.8333, 0.4482], ["Ga", 0.5, 0.3333, 0.4482], ["Ga", 0.6667, 0.6667, 0.4482], ["Ga", 0.8333, 1.0, 0.4482], ["Ga", 0.6667, 0.1667, 0.4482], ["Ga", 0.8333, 0.5, 0.4482], ["Ga", 0.0, 0.8333, 0.4482], ["Ga", 1.0, 0.3333, 0.4482], ["N", 0.0, 0.5, 0.434], ["N", 0.1667, 0.8333, 0.434], ["N", 0.0, 0.0, 0.434], ["N", 0.1667, 0.3333, 0.434], ["N", 0.3333, 0.6667, 0.434], ["N", 0.3333, 0.1667, 0.434], ["N", 0.5, 0.5, 0.434], ["N", 0.6667, 0.8333, 0.434], ["N", 0.5, 0.0, 0.434], ["N", 0.6667, 0.3333, 0.434], ["N", 0.8333, 0.6667, 0.434], ["N", 0.8333, 0.1667, 0.434], ["Ga", 0.0, 0.5, 0.3907], ["Ga", 0.1667, 0.8333, 0.3907], ["Ga", 0.0, 0.0, 0.3907], ["Ga", 0.1667, 0.3333, 0.3907], ["Ga", 0.3333, 0.6667, 0.3907], ["Ga", 0.3333, 0.1667, 0.3907], ["Ga", 0.5, 0.5, 0.3907], ["Ga", 0.6667, 0.8333, 0.3907], ["Ga", 0.5, 0.0, 0.3907], ["Ga", 0.6667, 0.3333, 0.3907], ["Ga", 0.8333, 0.6667, 0.3907], ["Ga", 0.8333, 0.1667, 0.3907], ["N", 0.1667, 0.6667, 0.3766], ["N", 0.3333, 1.0, 0.3766], ["N", 0.1667, 0.1667, 0.3766], ["N", 0.3333, 0.5, 0.3766], ["N", 0.5, 0.8333, 0.3766], ["N", 0.5, 0.3333, 0.3766], ["N", 0.6667, 0.6667, 0.3766], ["N", 0.8333, 1.0, 0.3766], ["N", 0.6667, 0.1667, 0.3766], ["N", 0.8333, 0.5, 0.3766], ["N", 0.0, 0.8333, 0.3766], ["N", 1.0, 0.3333, 0.3766], ["H", 0.3333, 1.0, 0.354], ["H", 0.1667, 0.1667, 0.354], ["H", 0.3333, 0.5, 0.354], ["H", 0.5, 0.8333, 0.354], ["H", 0.6667, 0.6667, 0.354], ["H", 0.6667, 0.1667, 0.354], ["H", 0.8333, 0.5, 0.354], ["H", 0.0, 0.8333, 0.354], ["H", 1.0, 0.3333, 0.354], ["Ga", 0.004, 0.5002, 0.9991], ["Ga", 0.171, 0.8351, 0.0019], ["Ga", 0.9992, 0.9986, 0.9993], ["Ga", 0.1653, 0.3355, 0.9995], ["Ga", 0.3331, 0.6681, 0.9995], ["Ga", 0.3409, 0.1745, 0.0095], ["Ga", 0.5013, 0.509, 0.9967], ["Ga", 0.6777, 0.8368, 0.998], ["Ga", 0.5064, 0.0046, 0.0091], ["Ga", 0.6645, 0.3335, 0.9966], ["Ga", 0.8415, 0.6699, 0.9985], ["Ga", 0.8345, 0.1707, 0.9972], ["N", 0.1712, 0.6701, 0.0152], ["N", 0.3383, 0.0049, 0.0165], ["N", 0.1683, 0.167, 0.0139], ["N", 0.3348, 0.5022, 0.0137], ["N", 0.506, 0.8349, 0.0132], ["N", 0.5043, 0.3447, 0.0143], ["N", 0.6709, 0.6681, 0.0129], ["N", 0.8367, 0.0031, 0.0137], ["N", 0.6703, 0.1725, 0.0155], ["N", 0.8337, 0.4994, 0.0131], ["N", 0.0059, 0.8384, 0.015], ["N", 0.0003, 0.3327, 0.0149], ["Ga", 0.1665, 0.6656, 0.0575], ["Ga", 0.3322, 0.9987, 0.0599], ["Ga", 0.1637, 0.1666, 0.0579], ["Ga", 0.3337, 0.4997, 0.0566], ["Ga", 0.5009, 0.8306, 0.0577], ["Ga", 0.5045, 0.3388, 0.0578], ["Ga", 0.6677, 0.6665, 0.0562], ["Ga", 0.8333, 0.0008, 0.0566], ["Ga", 0.6706, 0.1706, 0.0581], ["Ga", 0.8339, 0.5004, 0.0561], ["Ga", 0.9996, 0.8336, 0.0574], ["Ga", 0.9995, 0.3334, 0.057], ["N", 0.0, 0.5, 0.0716], ["N", 0.1667, 0.8333, 0.0716], ["N", 0.0, 0.0, 0.0716], ["N", 0.1667, 0.3333, 0.0716], ["N", 0.3333, 0.6667, 0.0716], ["N", 0.3333, 0.1667, 0.0716], ["N", 0.5, 0.5, 0.0716], ["N", 0.6667, 0.8333, 0.0716], ["N", 0.5, 0.0, 0.0716], ["N", 0.6667, 0.3333, 0.0716], ["N", 0.8333, 0.6667, 0.0716], ["N", 0.8333, 0.1667, 0.0716], ["Ga", 0.0, 0.5, 0.1149], ["Ga", 0.1667, 0.8333, 0.1149], ["Ga", 0.0, 0.0, 0.1149], ["Ga", 0.1667, 0.3333, 0.1149], ["Ga", 0.3333, 0.6667, 0.1149], ["Ga", 0.3333, 0.1667, 0.1149], ["Ga", 0.5, 0.5, 0.1149], ["Ga", 0.6667, 0.8333, 0.1149], ["Ga", 0.5, 0.0, 0.1149], ["Ga", 0.6667, 0.3333, 0.1149], ["Ga", 0.8333, 0.6667, 0.1149], ["Ga", 0.8333, 0.1667, 0.1149], ["N", 0.1667, 0.6667, 0.129], ["N", 0.3333, 1.0, 0.129], ["N", 0.1667, 0.1667, 0.129], ["N", 0.3333, 0.5, 0.129], ["N", 0.5, 0.8333, 0.129], ["N", 0.5, 0.3333, 0.129], ["N", 0.6667, 0.6667, 0.129], ["N", 0.8333, 1.0, 0.129], ["N", 0.6667, 0.1667, 0.129], ["N", 0.8333, 0.5, 0.129], ["N", 0.0, 0.8333, 0.129], ["N", 1.0, 0.3333, 0.129], ["Ga", 0.1667, 0.6667, 0.1723], ["Ga", 0.3333, 1.0, 0.1723], ["Ga", 0.1667, 0.1667, 0.1723], ["Ga", 0.3333, 0.5, 0.1723], ["Ga", 0.5, 0.8333, 0.1723], ["Ga", 0.5, 0.3333, 0.1723], ["Ga", 0.6667, 0.6667, 0.1723], ["Ga", 0.8333, 1.0, 0.1723], ["Ga", 0.6667, 0.1667, 0.1723], ["Ga", 0.8333, 0.5, 0.1723], ["Ga", 0.0, 0.8333, 0.1723], ["Ga", 1.0, 0.3333, 0.1723], ["N", 0.0, 0.5, 0.1865], ["N", 0.1667, 0.8333, 0.1865], ["N", 0.0, 0.0, 0.1865], ["N", 0.1667, 0.3333, 0.1865], ["N", 0.3333, 0.6667, 0.1865], ["N", 0.3333, 0.1667, 0.1865], ["N", 0.5, 0.5, 0.1865], ["N", 0.6667, 0.8333, 0.1865], ["N", 0.5, 0.0, 0.1865], ["N", 0.6667, 0.3333, 0.1865], ["N", 0.8333, 0.6667, 0.1865], ["N", 0.8333, 0.1667, 0.1865], ["Ga", 0.0, 0.5, 0.2297], ["Ga", 0.1667, 0.8333, 0.2297], ["Ga", 0.0, 0.0, 0.2297], ["Ga", 0.1667, 0.3333, 0.2297], ["Ga", 0.3333, 0.6667, 0.2297], ["Ga", 0.3333, 0.1667, 0.2297], ["Ga", 0.5, 0.5, 0.2297], ["Ga", 0.6667, 0.8333, 0.2297], ["Ga", 0.5, 0.0, 0.2297], ["Ga", 0.6667, 0.3333, 0.2297], ["Ga", 0.8333, 0.6667, 0.2297], ["Ga", 0.8333, 0.1667, 0.2297], ["N", 0.1667, 0.6667, 0.2439], ["N", 0.3333, 1.0, 0.2439], ["N", 0.1667, 0.1667, 0.2439], ["N", 0.3333, 0.5, 0.2439], ["N", 0.5, 0.8333, 0.2439], ["N", 0.5, 0.3333, 0.2439], ["N", 0.6667, 0.6667, 0.2439], ["N", 0.8333, 1.0, 0.2439], ["N", 0.6667, 0.1667, 0.2439], ["N", 0.8333, 0.5, 0.2439], ["N", 0.0, 0.8333, 0.2439], ["N", 1.0, 0.3333, 0.2439], ["H", 0.3333, 1.0, 0.2665], ["H", 0.1667, 0.1667, 0.2665], ["H", 0.3333, 0.5, 0.2665], ["H", 0.5, 0.8333, 0.2665], ["H", 0.6667, 0.6667, 0.2665], ["H", 0.6667, 0.1667, 0.2665], ["H", 0.8333, 0.5, 0.2665], ["H", 0.0, 0.8333, 0.2665], ["H", 1.0, 0.3333, 0.2665], ["Tm", 0.1253, 0.8656, 0.812], ["O", 0.5008, 0.7973, 0.784], ["O", 0.1547, 0.3215, 0.9596], ["N", 0.3627, 0.1709, 0.6628], ["Al", 0.3356, 0.0066, 0.6805], ["Tm", 0.8299, 0.0314, 0.7497], ["O", 0.07, 0.4967, 0.7702], ["O", 0.7021, 0.1961, 0.8981], ["Tm", 0.1719, 0.3098, 0.756], ["N", 0.5032, 0.4895, 0.6597], ["N", 0.6162, 0.2913, 0.9571], ["O", 0.6017, 0.4034, 0.7073], ["O", 0.3498, 0.9689, 0.797], ["O", 0.6936, 0.1086, 0.7632], ["Al", 0.4316, 0.9866, 0.8324], ["O", 0.6057, 0.109, 0.8407], ["O", 0.8201, 0.1607, 0.6627], ["O", 0.0444, 0.6606, 0.7042], ["N", 0.3051, 0.6658, 0.6639], ["Tm", 0.596, 0.086, 0.9363], ["O", 0.242, 0.2117, 0.9142], ["O", 0.004, 0.9349, 0.8421], ["O", 0.99, 0.1456, 0.7126], ["O", 0.2103, 0.6753, 0.9025], ["Tm", 0.2474, 0.6363, 0.8551], ["O", 0.1668, 0.115, 0.7797], ["N", 0.3474, 0.4461, 0.7852], ["Al", 0.1431, 0.6646, 0.6716], ["N", 0.8339, 0.3304, 0.7155], ["Al", 0.0541, 0.5075, 0.8087], ["Tm", 0.9146, 0.3275, 0.8589], ["O", 0.7895, 0.6883, 0.8177], ["O", 0.3521, 0.7698, 0.7341], ["N", 0.3289, 0.0506, 0.8533], ["Tm", 0.9924, 0.8247, 0.692], ["O", 0.7666, 0.4937, 0.7662], ["Tm", 0.1769, 0.4925, 0.9337], ["Tm", 0.9726, 0.1634, 0.9312], ["O", 0.0067, 0.9874, 0.6612], ["O", 0.7973, 0.714, 0.883], ["O", 0.6439, 0.8102, 0.6605], ["O", 0.5178, 0.8942, 0.9115], ["O", 0.6894, 0.8226, 0.9572], ["Tm", 0.3291, 0.4982, 0.6828], ["Tm", 0.1697, 0.0947, 0.8718], ["Al", 0.637, 0.6531, 0.6769], ["O", 0.7814, 0.4349, 0.861], ["N", 0.1158, 0.4278, 0.8352], ["Al", 0.761, 0.5414, 0.8868], ["O", 0.8752, 0.1305, 0.8489], ["O", 0.0745, 0.8148, 0.7644], ["O", 0.8551, 0.8512, 0.7212], ["N", 0.1118, 0.6797, 0.8247], ["O", 0.8554, 0.9239, 0.7852], ["O", 0.2158, 0.8701, 0.9629], ["Tm", 0.5638, 0.2462, 0.8674], ["Tm", 0.2093, 0.0408, 0.9415], ["Tm", 0.4878, 0.9656, 0.7624], ["Tm", 0.5449, 0.4121, 0.7515], ["Tm", 0.0043, 0.3327, 0.6919], ["N", 0.1567, 0.3207, 0.6616], ["Tm", 0.8376, 0.745, 0.7655], ["O", 0.3998, 0.5736, 0.8432], ["O", 0.1802, 0.837, 0.6602], ["Tm", 0.6822, 0.9931, 0.8697], ["O", 0.4694, 0.2088, 0.7671], ["O", 0.1989, 0.4635, 0.7209], ["Tm", 0.1372, 0.676, 0.7462], ["O", 0.6742, 0.9816, 0.7112], ["N", 0.028, 0.5126, 0.9586], ["Tm", 0.4768, 0.8281, 0.6928], ["Tm", 0.8404, 0.3248, 0.7645], ["O", 0.6647, 0.3247, 0.6601], ["Tm", 0.4683, 0.3367, 0.9318], ["Al", 0.2711, 0.4153, 0.8252], ["Tm", 0.4259, 0.6303, 0.7528], ["O", 0.4179, 0.8514, 0.8549], ["O", 0.4921, 0.5157, 0.9553], ["Tm", 0.3571, 0.2055, 0.8101], ["O", 0.5847, 0.4258, 0.8955], ["N", 0.2115, 0.2349, 0.8369], ["Tm", 0.9958, 0.1118, 0.8141], ["O", 0.3504, 0.6716, 0.9591], ["O", 0.0092, 0.0091, 0.9579], ["Tm", 0.8274, 0.9853, 0.6819], ["O", 0.6146, 0.6316, 0.7657], ["O", 0.0015, 0.3472, 0.9064], ["N", 0.8086, 0.6688, 0.6662], ["O", 0.5487, 0.3533, 0.8282], ["Tm", 0.7539, 0.4813, 0.8157], ["O", 0.9668, 0.2129, 0.7745], ["O", 0.4113, 0.0943, 0.9186], ["Tm", 0.6542, 0.1589, 0.6953], ["Tm", 0.1771, 0.1648, 0.6866], ["Tm", 0.8354, 0.3669, 0.9336], ["Tm", 0.2741, 0.0719, 0.7471], ["Tm", 0.5155, 0.7164, 0.9323], ["O", 0.8776, 0.5558, 0.913], ["Tm", 0.3299, 0.903, 0.8927], ["O", 0.1007, 0.8959, 0.9091], ["O", 0.1924, 0.9863, 0.7048], ["O", 0.5235, 0.6562, 0.7071], ["Tm", 0.5673, 0.6857, 0.8126], ["Tm", 0.8647, 0.8331, 0.9261], ["O", 0.844, 0.9885, 0.9037], ["Al", 0.5153, 0.3406, 0.6729], ["O", 0.4391, 0.028, 0.7148], ["O", 0.9951, 0.504, 0.6597], ["N", 0.8077, 0.165, 0.9571], ["O", 0.8723, 0.3809, 0.8116], ["Al", 0.8296, 0.8036, 0.8486], ["O", 0.4803, 0.9889, 0.6618], ["O", 0.8909, 0.7093, 0.9601], ["Tm", 0.8174, 0.4881, 0.6911], ["O", 0.6897, 0.8338, 0.8459], ["O", 0.3053, 0.2664, 0.7258], ["Tm", 0.0586, 0.6988, 0.935]]}, "definitions": "The barrier for holes is the channel's valence edge less the insulator's, and that for electrons is the insulator's conduction edge less the channel's. By our own rule, the glass's valence edge passes over one filled level for every 20 anions, which in oxides usually puts it 0.2 to 0.7 eV under the highest, and with nitrogen can put it further. Its conduction edge passes over up to as many empty levels that are spread over fewer than ten atoms.", "run_times": ["r²SCAN and HSE06 on the channel's crystal in our DFT code (4 atoms): 11 s on 16 vCPUs (Intel Xeon).", "melt, quench and vibrations of the glass with PET-MAD, 6 runs (104 atoms): 1,090 to 2,278 s each on 4 vCPUs (AMD EPYC, Intel Xeon).", "r²SCAN relaxation of the glass in our DFT code, 6 runs (104 atoms): 208 to 635 s each on 16 vCPUs (Intel Xeon).", "levels of the glass in our DFT code, once with HSE06 and twice with dielectric-dependent PBE0, 6 runs (104 atoms): 321 to 782 s each on 16 vCPUs (Intel Xeon).", "melt and quench of the insulator on the channel with PET-MAD, 10 runs (285 atoms): 879 to 3,126 s each on 16 vCPUs (AMD EPYC, Intel Xeon).", "r²SCAN relaxation of the stack in our DFT code, 10 runs (375 atoms): 431 to 1,145 s each on 16 vCPUs (Intel Xeon)."]}